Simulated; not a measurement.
{"formula": "BaIn2Sn", "space_group": "P2_1/m", "property": "Mössbauer parameters", "of": {"nucleus": "119Sn"}, "method": {"name": "r²SCAN", "program": "dft", "known_error": "In our tests its isomer shifts missed 27 measured ones by 0.12 mm/s on average, and its splittings were typically a quarter off, and too large for tin(II)."}, "notes": ["The parameters are for atoms at rest. Velocities are for the γ ray of 23.87 keV. The splitting has the sign of eQVzz, for the excited level's tabulated quadrupole moment Q of −132 mb (Stone, IAEA, INDC(NDS)-0833, 2021).", "The isomer shift is against CaSnO₃ or SnO₂, from the density at the nucleus by a straight line that is fitted to the measured shifts of 27 sites. How well it ranks similar crystals hasn't been tested.", "Spin–orbit coupling is left out, which can move the gradients at and beside In and Sn. In our tests it moved some heavy elements' by next to nothing, and Bi's in Bi₂Se₃ by over half."], "values": {"sites": {"Sn": {"isomer_shift_mm_per_s": 2.06, "quadrupole_splitting_mm_per_s": -0.38, "Vzz_1e21_V_per_m2": 4.62, "asymmetry": 0.1, "Vzz_axis": "at 69° to its shortest bond (to In)"}}}, "structure": {"cell": {"a": 5.368, "b": 4.927, "c": 10.312, "beta": 103.97}, "sites": [["Ba", "2e", 0.1018, 0.25, 0.215], ["In", "2e", 0.5469, 0.25, 0.9422], ["In", "2e", 0.7476, 0.25, 0.5103], ["Sn", "2e", 0.3207, 0.25, 0.6578]], "relaxed_in": "r²SCAN", "starting_structure": "a calculated one from the Alexandria database"}, "ground_state": {"method": "r²SCAN", "program": "dft", "energy_above_hull_meV_per_atom": 55, "magnetic_order": "none"}, "notes_on_the_results": {"notes": ["By Löwdin's projections, Sn's valence shell holds 1.31 s and 2.76 p electrons, of which the p orbital along the axis of Vzz holds 0.89 electrons, and the two across it 0.93 each on average. These counts move charge from anions to cations, so they compare only between sites with like neighbours, and to about 0.03 electron. In our tests an imbalance of under 0.2 electron followed the gradient poorly. In a few test crystals an s electron was worth about +3.6 mm/s of shift, and a p electron −0.4."]}, "run_times": {"this_property": ["r²SCAN single point with electric field gradients, 2 runs (8 atoms): 18 s (700 k-points) and 39 s (1,500 k-points) on 16 vCPUs (AMD EPYC).", "r²SCAN single point (8 atoms, 324 k-points): 14 s on 16 vCPUs (AMD EPYC).", "Together these used 19 vCPU-minutes."]}}